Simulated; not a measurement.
{"step": "CN* → C* + N*", "covered_by": "C*, 4 in the cell, or 3.9 a nm²", "face": "Ir(111)", "about": "Part of a network of reactions for the thermal atomic layer deposition of Ir on itself. The slab was cut from the crystal at rev-vdW-DF2's lattice (a = 3.859 Å), and is 11.1 Å thick, with its lowest 67% of atoms held. In rev-vdW-DF2's tests of this slab with Cl, CO and an adatom, a finer k-mesh than the energies' moved an energy of adsorption by up to 0.02 eV (1.0%), a wider cell (where the site was the same) by 0.05 eV (2.3%), and more held layers by 0.06 eV (2.9%), where the percentages are of those energies' mean size.", "method": "Plane-wave PAW DFT in our DFT code. rev-vdW-DF2 made the structures and vibrations, from starts that learned potentials proposed, and r²SCAN+rVV10, optB88-vdW and RPBE are single points on those structures. optB88-vdW is close kin to rev-vdW-DF2, so their agreement shows little. RPBE has no dispersion, so it binds large fragments too weakly, to the slab and to each other. A star marks what is adsorbed. Energies are electronic, with no zero-point energy unless they say so. PET-MAD ran with D3 dispersion. The slab is Ir96, with its lowest 64 atoms held, in a cell of 1.03 nm² by 27.5 Å, with a dipole correction. Its k-mesh is 2×2 shifted for structures and 3×3 shifted for energies, which are extrapolated from a Gaussian smearing of 0.2 eV. Each energy had a search for lower electronic states. rev-vdW-DF2's also tested for a magnet, and the other methods have spin only where it found one. In a bond or a structure the slab's atoms are marked (s) and the layer's (l), and z is from the slab's highest atom under the layer alone. Atoms count as bonded within 1.22 times the sum of their covalent radii plus 0.1 Å, and hollows of different stacking aren't told apart. Wavenumbers are with the slab held still, so by the reduced mass the stretch of a bond to one of its atoms is too low, by up to about half where that atom is much the lighter. The layer is held still too, so the stretch of a heavy atom's bond to one of its light atoms can be several times too low. The layer's copies are spectators, and whatever the equation names is added to them. Every structure has that same count, which stay whole on the slab but are arranged anew, and its energy is taken against the layer alone, as its own search arranged it, which needn't be the lowest way. What is added can squeeze the spectators into the rest of a small cell, which can cost more than on a wide face at this coverage. Only a metal atom that is added, bare or in a complex, may bond to spectators, and not if one of its ligands is their like. Any other bond to one counts as another species, and so as another step. Whether such a layer would form, or last at a process's temperature, isn't tested here. Each reactant and product is at its lowest found, in a cell of its own with the whole layer.", "the_layer_alone_in_rev-vdW-DF2": {"copies_by_their_bonds": {"C to 3 Ir": 4}}, "search": "The learned potential PET-MAD began 18 scans and 40 guesses with the bonds half made, tried tops in 64 further arrangements of the spectators, and refined the lowest. DFT tried 3 of its lowest paths, and a lower one may exist. Moves between sites, of the spectators too, are taken to be faster than the step.", "known_errors": ["Against 15 barriers of small molecules on Ru, Rh, Ir and NiAl, derived from measurements (three are those of functionals that match molecular beams, one of them RPBE), the mean absolute error was 0.41 eV (46% of the mean size) in rev-vdW-DF2, 0.50 (55%) in r²SCAN+rVV10, 0.35 (39%) in optB88-vdW and 0.16 (18%) in RPBE. On average rev-vdW-DF2 put the 7 from the gas 0.56 eV (77%) too low, the 5 splittings on the surface 0.29 eV (31%) too low and the 3 recombinations 0.28 eV (22%) too high. In rev-vdW-DF2, 29 differences between them of over 0.2 eV (0.87 on average) were 58% off, and 86% had the right sign. So rev-vdW-DF2 missed our pass mark (0.2 eV and 25%, with differences under 50% off and 85% right in sign). RPBE met it. Trends between faces are barely tested. No measured case had a halogen, a precursor or a large ligand, or was on Mo or a silicide.", "That check is of clean faces. Among spectators only two values were checked, water's binding among O on Ru and CO's barrier to burning among O on Rh (with 0.44 of a layer, against the measured 0.5), and the mean absolute error was 0.18 eV (20% of the mean size) in rev-vdW-DF2, 0.33 (37%) in r²SCAN+rVV10, 0.18 (21%) in optB88-vdW and 0.27 (30%) in RPBE. These are too few for a pass.", "A lower arrangement may exist. A fragment that is no step's reactant has seldom had such a start.", "Of 161 random states and tops on covered faces, a search twice as long from another seed found one lower by over 0.1 eV for 29 (18%), by 1.12 eV at most, and only a higher one for 25. It found one for 1 of the 2 that had none.", "In 14 random cases with no spin in the narrower cells, VASP's r²SCAN+rVV10 gave the saddles' heights over their two ends within 0.008 eV of this program's on average (1.0% of their mean size), and 0.04 eV at worst."], "outcome": "The top is a saddle that was converged on DFT's forces, with a negative curvature along its mode. DFT relaxations from its two sides gave the structures before and after it. Those could stop at 0.05 eV/Å, so either may be a shelf and no true minimum.", "top_above_the_reactants_eV": {"covered": {"rev-vdW-DF2": 2.2, "r²SCAN+rVV10": 2.25, "optB88-vdW": 2.4, "RPBE": 2.5, "range": "0.30 eV, 13% of their mean size (0.20 eV without RPBE)"}, "clean": {"rev-vdW-DF2": 1.51, "r²SCAN+rVV10": 1.57, "optB88-vdW": 1.66, "RPBE": 1.68}}, "top_above_the_products_eV": {"covered": {"rev-vdW-DF2": 1.68, "r²SCAN+rVV10": 1.79, "optB88-vdW": 1.72, "RPBE": 1.68, "range": "0.11 eV, 6% of their mean size (0.11 eV without RPBE)"}, "clean": {"rev-vdW-DF2": 2.03, "r²SCAN+rVV10": 2.18, "optB88-vdW": 2.03, "RPBE": 1.96}}, "reaction_energy_eV": {"covered": {"rev-vdW-DF2": 0.53, "r²SCAN+rVV10": 0.46, "optB88-vdW": 0.68, "RPBE": 0.82, "range": "0.36 eV, 58% of their mean size (0.22 eV without RPBE)", "signs": "agree"}, "clean": {"rev-vdW-DF2": -0.52, "r²SCAN+rVV10": -0.6, "optB88-vdW": -0.37, "RPBE": -0.28}}, "rise_of_the_top_from_the_clean_face_eV": {"rev-vdW-DF2": 1.01, "r²SCAN+rVV10": 1.11, "optB88-vdW": 0.99, "RPBE": 1.0, "range": "0.12 eV, 12% of their mean size (0.12 eV without RPBE)", "signs": "agree"}, "rates": {"about": "By transition-state theory, at kT/h over the highest in free energy of the top and the two sides, with no tunnelling, diffusion or count of equivalent paths. Where two fragments meet, a constant is per site, and is to be multiplied by both coverages. The adsorbate's atoms vibrate harmonically on a rigid slab, with imaginary modes and those under 50 cm⁻¹ raised to that, which understates the entropy of what is loosely bound. They leave out the layer's own vibrations and the entropy of its arrangements.", "°C": [200, 300, 400], "forward": {"rev-vdW-DF2_zero_point_change_to_the_top_eV": -0.08, "rev-vdW-DF2_prefactor_over_the_top_at_300_°C_per_s": "6.2e+11", "log10_rate_constant_per_s": {"rev-vdW-DF2": [-10.9, -6.9, -4.1], "r²SCAN+rVV10": [-11.4, -7.3, -4.5], "optB88-vdW": [-13.0, -8.6, -5.6], "RPBE": [-14.0, -9.5, -6.3], "range": [3.1, 2.6, 2.2], "range_without_RPBE": [2.1, 1.7, 1.5]}}, "backward": {"rev-vdW-DF2_zero_point_change_to_the_top_eV": -0.05, "rev-vdW-DF2_prefactor_over_the_top_at_300_°C_per_s": "1.5e+13", "log10_rate_constant_per_s": {"rev-vdW-DF2": [-4.2, -1.1, 1.1], "r²SCAN+rVV10": [-5.4, -2.1, 0.2], "optB88-vdW": [-4.6, -1.5, 0.8], "RPBE": [-4.2, -1.1, 1.0], "range": [1.2, 1.0, 0.9], "range_without_RPBE": [1.2, 1.0, 0.9]}}}, "in_rev-vdW-DF2": {"apart": {"CN*": "C to 1 Ir", "C*": "C to 3 Ir", "N*": "N to 3 Ir"}, "along_the_path": {"before": {"eV_against_the_top_on_the_structures_mesh": -1.8, "parting_C1–N2_Å": 1.2, "bonded": "C to 2 Ir; N to 1 Ir"}, "top": {"eV_against_the_top_on_the_structures_mesh": 0.0, "parting_C1–N2_Å": 1.81, "bonded": "C to 3 Ir; N to 3 Ir"}, "after": {"eV_against_the_top_on_the_structures_mesh": -0.32, "parting_C1–N2_Å": 2.29, "bonded": "C to 3 Ir; N to 3 Ir"}}, "at_the_top": {"bonds_to_the_slab_Å": {"C1–Ir(s)": [1.94, 2.02, 2.02], "N2–Ir(s)": [1.99, 2.1, 2.11]}, "own_bonds_Å": {"C1–N2": 1.81}, "bader_charge_e": -0.9, "bader_charges_e": {"C1": -0.27, "N2": -0.62}, "work_function_eV": {"the_layer_alone": 5.92, "with_it": 6.01}, "wavenumbers_cm-1": "442i 267 366 418 500 530", "to_the_nearest_spectators_Å": ["N2–C(l) 3.97", "C1–C(l) 4.64", "C1–C(l) 4.67"], "structure_Å": "C1 0.00 0.00 1.19; N2 -0.02 -1.80 1.33; Ir(s) -1.42 -0.89 0.06; Ir(s) 1.43 -0.89 0.09; Ir(s) 0.00 1.50 -0.03; Ir(s) -0.02 -3.26 -0.02; C(l) 2.61 -4.77 1.10; C(l) 4.00 2.35 1.07; C(l) 0.11 4.67 1.09"}}, "run_times": ["a search for a fragment's layers with the learned potential PET-MAD (116 atoms): 1,825 s on 16 vCPUs (AMD EPYC).", "anneals by molecular dynamics, and relaxations with a learned potential, and not DFT (100 atoms): 67 s on one shared H100.", "relaxations with a learned potential, and not DFT (100 atoms): 1 s on one shared H100.", "rev-vdW-DF2 relaxation of a slab in our DFT code, 5 runs (100 atoms): 61 to 103 s each on 16 vCPUs (AMD EPYC).", "rev-vdW-DF2 single point on a slab in our DFT code, with a search for lower electronic states, 3 runs (100 to 102 atoms): 84 to 651 s each on 16 vCPUs (AMD EPYC, Intel Xeon).", "a search for a fragment's poses with the learned potential PET-MAD (98 atoms): 152 s on 16 vCPUs (AMD EPYC).", "a search for a step's saddles with the learned potential PET-MAD, 2 runs (98 to 102 atoms): 718 to 748 s each on 16 vCPUs (AMD EPYC, Intel Xeon).", "a search for a fragment's poses among spectators with the learned potential PET-MAD (102 atoms): 229 s on 16 vCPUs (Intel Xeon).", "rev-vdW-DF2 search for a saddle and its ends in our DFT code, with the learned potential PET-MAD choosing the steps (102 atoms): 3,645 s on 16 vCPUs (Intel Xeon).", "r²SCAN+rVV10 single point on a slab in our DFT code, with a search for lower electronic states, 2 runs (100 to 102 atoms): 222 to 426 s each on 16 vCPUs (AMD EPYC).", "optB88-vdW single point on a slab in our DFT code, with a search for lower electronic states, 2 runs (100 to 102 atoms): 59 to 66 s each on 16 vCPUs (AMD EPYC, Intel Xeon).", "RPBE single point on a slab in our DFT code, with a search for lower electronic states, 2 runs (100 to 102 atoms): 48 to 56 s each on 16 vCPUs (AMD EPYC).", "rev-vdW-DF2 force constants of an adsorbate by finite differences in our DFT code (102 atoms): 259 s on 16 vCPUs (AMD EPYC)."]}